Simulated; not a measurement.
{"film": "amorphous In–Ga–Zn oxide (In:Ga:Zn = 2:1:1)", "defect": "an oxygen vacancy", "series": "Oxygen vacancies in amorphous In–Ga–Zn oxide (In:Ga:Zn = 2:1:1), from site to site", "method": "Plane-wave PAW DFT in our DFT code, at the one k-point (¼, ¼, ¼) and at the film's own fixed lattice. r²SCAN found the structures, with the middle of a smooth cutoff at 330 eV in the searches and then at 540 eV. HSE06, DD-PBE0 and HISS are single points at those structures, at 510 eV. DD-PBE0 has 1/ε∞ = 0.267 of exact exchange, by the film's calculated ε∞, and HISS is a double range-separated hybrid. An even number of electrons was relaxed without spin, and then tested for a lower magnetic state in r²SCAN, but in the hybrids only at saddles with a narrow gap. \"HSE06, relaxed\" is no single point, but has each structure converged again in HSE06. At each charge DFT relaxed starting structures about the site, and for a full shell that stayed there a learned potential proposed more. The lowest form at the site was taken, which needn't be the lowest in the cell. Where hops were searched, it then settled, step by step, into any lower minimum that it reaches with its electrons kept, either over less than 0.2 eV or, if that minimum is no hop away, by a way no higher than its lowest hop. Values are for the settled form unless they say otherwise. A vacancy lies at that O site of the perfect film which is left over when all O are matched to those by the least movement, so it can move while trapped electrons stay on some of the same metals. An ionised one often settles at another site, and its main level then includes that move. Annealing, which wasn't done, would let an ionised one find lower sites and the glass close up further about it, and so raise its levels. A formation energy has the Fermi level at the conduction edge, counts O from ½O₂ and H from ½H₂ at rest, and has Kumagai and Oba's correction for a charge's images. A level (q/q′) is the Fermi level at which those charges tie. Levels are counted from the same method's conduction edge in the perfect cell, with its atoms at rest, so a negative one is in the gap and a positive one in the band. That edge is at Γ, from a 2×2×2 mesh. Electrons that spread over more than a quarter of the atoms are the band's, and give no value. Atoms' shares and charges, lengths and harmonic wavenumbers are r²SCAN's. A free energy adds the ideal gas and three modes for each atom that comes or goes, and no other change in the film's vibrations or edges. To see whether the glass itself had relaxed, each full shell's form was undone, with any missing O put back in the best of up to 25 holes. A form one hop away wasn't, and may include such a gain. It's the end of one of the lowest few hops, and others may end lower. In, Ga and Zn count as bonded to O within 2.65, 2.35 and 2.5 Å, and to H within 2.45, 2.2 and 2.25. A bond to O is broken or made if it passes that by 0.15 Å on both sides. Coordinates are in Å from the O, the vacant site, the H or the middle of two H.", "film's_making": "The film is modelled by 8 cubic, periodic and stoichiometric cells of 171 atoms, with no surface and no hydrogen of their own. A learned potential cooled each from a melt, at 10 K/ps from 1,900 to 700 K, at no pressure. r²SCAN relaxed the cells to zero pressure, though a cube keeps a shear stress of about 1 GPa, and aged them: it put a vacancy (neutral, and +2) or a proton at each O, or a hydride beside each metal atom, relaxed, undid that and relaxed again, and kept any form that was over 0.04 eV lower with no O–O or metal–metal bond. A wider search can still find lower ones. A sputtered or ALD film isn't made so, and its structure may differ.", "known_errors": "At 34 sites r²SCAN's search was repeated with twice the effort and another seed. Of their 60 forms, 49 kept their energy within 0.05 eV. Seven came out lower, by up to 0.4 eV (about 30% of r²SCAN's gap), and four higher, by up to 0.75. Forms in five compositions were relaxed again in cells eight times as large, in r²SCAN at the lower cutoff and with no new search. Some bare vacancies then gave their electrons to the band, and fell by 0.4 to 1.5 eV (30% of r²SCAN's gap or more), so the small cell can hold forms that a film wouldn't. They were all three neutral ones whose filled level lay within 0.3 eV of the conduction edge, three of 13 from there to 0.7, and seven of nine at +1 within 0.6, but none of 13 deeper forms. With electrons kept at the defect, 39 levels moved by 0.05 eV (root mean square; 4% of that gap), and 81 formation energies by 0.06, but 20 others, in which more than five atoms move over 0.5 Å, by 0.18 (15%). At the same structures, 16 r²SCAN levels differed in VASP by 0.04 eV, and 40 formation energies by 0.07 (root mean squares; 3 and 5% of the gap). From each method's conduction edge, 29 levels lay on average 0.57 eV higher in r²SCAN than in the RPA with G₀W₀'s edge, and 0.40 higher in HSE06 (19 and 14% of G₀W₀'s gap). DD-PBE0's and HISS's differed from the RPA's by 2 and 5% of it (root mean squares), though their gaps are 17% wider. Where the ionised vacancy barely stays at its site, how far it settles depends on the search. ", "lab_check": "We found no measured thermodynamic level or formation energy of this defect in an amorphous film, so those and their trends with composition are unchecked. In crystalline ZnO, each method makes the vacancy deep, with no stable +1 charge, as is observed. Its filled level's depth there was 32% (1.0 eV) less than its absorption peak's energy in HSE06, which misses our bar of 0.8 eV, and 9 to 11% less in DD-PBE0 and HISS. With no bar set, 53 neutral vacancies' filled levels in amorphous InGaZnO₄ were compared with the mean optical depths of states in two sorts of transistor, which were put down to vacancies only by comparison with DFT. On average HSE06's were 17 and 31% too shallow, DD-PBE0's 36 and 13% too deep, and HISS's within 15%. HSE06's gap of amorphous InGaZnO₄ is 21% under measured ones, and DD-PBE0's and HISS's are 8 to 9% over.", "cell": {"atoms": "In36 Ga18 Zn18 O99", "side_Å": 13.0, "film's_density_g/cm³": 6.1}, "site": "cell 6, site 108 (InGaZn2), an O that was chosen at random, apart from its cell's others", "that_O_in_the_perfect_film": {"its_metals_(and_how_many_O_each_has)": "Ga at 1.87 Å (5 O), Zn at 1.99 Å (4 O), In at 2.12 Å (5 O), Zn at 2.13 Å (4 O)", "Bader_charge_e": -1.28, "electron's_potential_energy_over_the_mean_at_O_eV": -0.18, "atoms_within_3.5_Å_xyz": "O 0.00 0.00 0.00; Ga -1.11 -0.37 -1.46; Zn -0.85 1.44 1.08; In 0.91 -1.70 0.88; Zn 1.47 1.34 -0.76; O -0.08 1.69 -1.84; O -2.15 -1.73 -0.47; O 1.13 -2.37 -1.11; O -0.02 1.12 2.73; O 2.21 2.04 0.96; O -0.24 -0.69 -3.08; O 2.80 -0.98 1.40; O 0.15 -1.67 2.82; O -2.88 1.37 0.95; O -2.79 0.44 -1.84; O -0.84 3.28 0.44"}, "cell's_gap_eV": {"r²SCAN": 1.04, "HSE06": 2.12, "DD-PBE0": 2.97, "HISS": 3.05, "HSE06, relaxed": 2.19}, "calculated_static_permittivity_in_the_correction": 13.8, "charges": [{"charge": "+2", "starting_structures": "27, of which 1 went to another place or bonding", "film's_change": {"furthest_move": "O by 1.05 Å", "move_over_0.5_Å": "4 O, 1 Ga, 1 Zn and 2 In", "bonds_broken": "1 In–O and 1 Ga–O", "bonds_made": "3 In–O, 2 Ga–O and 2 Zn–O"}, "atoms_within_3.5_Å_xyz": "O -0.13 1.27 -1.25; Zn -0.88 1.44 0.76; O 0.42 -1.65 -0.82; Ga -1.02 -0.61 -1.56; In 0.85 -1.39 1.21; O 0.10 0.56 2.09; Zn 1.75 1.78 -0.96; O -2.21 -1.67 -0.37; O 2.26 2.04 0.95; O -2.87 1.35 0.90; O 2.83 -0.91 1.43; O -2.71 0.32 -1.95; O -0.32 -0.64 -3.34; O -0.84 3.34 0.52", "formation_energy_eV": {"r²SCAN": 2.2, "HSE06": 2.53, "DD-PBE0": 3.32, "HISS": 3.8, "HSE06, relaxed": 2.62}, "of_which_the_images'_correction_in_r²SCAN_eV": 0.39, "a_lower_form_one_hop_away": {"hop": "the vacancy moves", "barrier_in_r²SCAN_eV": 0.55, "formation_energy_eV": {"r²SCAN": 2.14, "HSE06": 2.26, "DD-PBE0": 3.01, "HISS": 3.21, "HSE06, relaxed": 2.34}}}, {"charge": "+1", "starting_structures": "3, of which 3 gave electrons to the conduction band", "no_form": "r²SCAN found none here, and the hybrids weren't tried."}, {"charge": "0", "starting_structures": "33, of which 17 gave electrons to the conduction band", "trapped_electrons": {"of_the_highest_filled_level": "Ga with 4 O has 13% (and gains 0.51 e), In with 3 O has 12% (and gains 0.46 e), Zn with 3 O has 10% (and gains 0.21 e)", "closest_of_those_metals": "Ga–Zn at 2.73 Å, against 3.13 in the perfect film"}, "film's_change": {"furthest_move": "Zn by 0.71 Å", "move_over_0.5_Å": "1 Zn and 1 In", "bonds_broken": "1 In–O", "bonds_made": "1 Zn–O"}, "atoms_within_3.5_Å_xyz": "In 0.67 -1.05 0.77; Ga -1.12 -0.34 -1.34; Zn -0.90 1.34 0.80; O 0.02 1.64 -1.66; O 0.02 0.93 2.42; O 1.06 -2.26 -0.98; Zn 1.80 1.93 -1.03; O -2.26 -1.74 -0.47; O -0.28 -0.66 -2.99; O 2.69 -0.89 1.32; O 0.09 -1.68 2.67; O 2.24 2.07 0.92; O -2.93 1.36 0.94; O -2.80 0.48 -1.82; O -0.89 3.26 0.47", "trapped_electrons'_Kohn–Sham_level_eV": {"r²SCAN": -0.47, "HSE06": -1.05, "DD-PBE0": -1.83, "HISS": -1.58, "HSE06, relaxed": -1.19}, "formation_energy_eV": {"r²SCAN": 3.73, "HSE06": 3.57, "DD-PBE0": 3.63, "HISS": 4.13, "HSE06, relaxed": 3.57}}], "level_(+2/0)_from_the_conduction_edge_eV": {"r²SCAN": 0.76, "HSE06": 0.52, "DD-PBE0": 0.16, "HISS": 0.17, "HSE06, relaxed": 0.47}, "that_level_with_the_lower_forms_one_hop_away_eV": {"r²SCAN": 0.79, "HSE06": 0.65, "DD-PBE0": 0.31, "HISS": 0.46, "HSE06, relaxed": 0.61}, "stable_charge_at_the_conduction_edge,_before_any_hop": {"r²SCAN": "+2", "HSE06": "+2", "DD-PBE0": "+2", "HISS": "+2", "HSE06, relaxed": "+2"}, "those_methods_agree_on_it": true, "notes": ["At charge +2, the film doesn't go back once the defect is undone, but in r²SCAN stays 0.06 eV over where it began.", "At charge 0, r²SCAN's search found a way under 0.2 eV high on which it gives electrons to the conduction band."], "note_on_the_runs": "A run of rough relaxations has up to four, with the time of all and the steps of the longest.", "run_times": ["rough r²SCAN relaxations of a search, in our DFT code, 29 runs (170 to 171 atoms): 40 to 711 s each on 8 vCPUs (AMD EPYC).", "relaxations with a learned potential, and not DFT, 2 runs (170 atoms): 6 to 7 s each on one shared H100.", "r²SCAN relaxation and single point, in our DFT code, 4 runs (170 to 171 atoms): 283 to 341 s each on 8 vCPUs (AMD EPYC).", "single points in HSE06, DD-PBE0, HISS, with the search for lower states, in our DFT code, 3 runs (170 to 171 atoms): 41 to 52 s each on one H200.", "HSE06 relaxation and single point, in our DFT code, 3 runs (170 to 171 atoms): 21 to 31 s each on one H200.", "the molecule O₂ in each method, in our DFT code (2 atoms): 291 s on 8 vCPUs (AMD EPYC).", "r²SCAN force constants by finite differences, in our DFT code (171 atoms): 275 s on 8 vCPUs (AMD EPYC).", "single points in r²SCAN, HSE06, DD-PBE0, HISS, with the search for lower states, in our DFT code (171 atoms): 135 s on one H200.", "single points in HSE06, with the search for lower states, in our DFT code (171 atoms): 36 s on one H200."]}